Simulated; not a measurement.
{"formula": "Cu4P3Se4", "space_group": "P-1", "property": "surface energy and band edges", "of": {"face": "(1 0 1)", "termination": "CuSe, with P at 0.67 Å beneath it as cut"}, "method": {"name": "r²SCAN on a slab, with HSE06 for the band edges that are marked so", "program": "dft", "known_error": "In our tests on ten faces, ionisation energies were on average 0.4 eV off in HSE06 and 0.8 in r²SCAN, and up to 1.1 and 1.7 too low (MgO), and seven faces' affinities 0.3 and 0.4 eV off on average, and up to 0.9 and 1.2; the surface energy is untested."}, "notes": ["The band edges given are the crystal's own.", "Broken P–P and P–Se bonds may be left dangling, and a face that rebonds can have a far lower energy and other band edges.", "The surface stress is rough: in our test on one face of a metal, it went from 0.8 to 1.9 N/m with the mesh and the thickness.", "The cut parts a slightly buckled plane of atoms, and a face that ends in the whole plane can have very different values.", "The cut breaks 7.9 Cu–Se (2.57 to 2.67 Å), 2.6 P–Se (2.24 Å) and 1.3 P–P (2.24 Å) bonds per nm², besides 2.6 Cu–Cu (2.59 Å) contacts, for the two new faces together.", "The slab is bare and stoichiometric. A learned potential (PET-OMat) chose its cut and starting positions, from which r²SCAN relaxed it, with its middle held. A reconstruction may have been missed.", "The remaining notes are on the crystal's structure and ground state.", "r²SCAN puts Cu's and Ag's filled d levels too high, so such a compound's gap is typically 0.6 to 1.1 eV too narrow, and can close."], "caution": "Some of these results are doubtful; see the notes after them.", "structure": {"cell": {"a": 6.439, "b": 7.077, "c": 10.609, "alpha": 73.28, "beta": 75.19, "gamma": 77.37}, "sites": [["Cu", "2i", 0.1144, 0.0857, 0.0931], ["Cu", "2i", 0.1472, 0.5102, 0.2572], ["Cu", "2i", 0.295, 0.7882, 0.6907], ["Cu", "2i", 0.3739, 0.1213, 0.2552], ["P", "2i", 0.096, 0.0255, 0.5678], ["P", "2i", 0.1527, 0.3932, 0.9779], ["P", "2i", 0.3328, 0.5604, 0.0466], ["Se", "2i", 0.1943, 0.8424, 0.2917], ["Se", "2i", 0.2315, 0.4522, 0.7527], ["Se", "2i", 0.2904, 0.275, 0.4373], ["Se", "2i", 0.2925, 0.878, 0.9089]], "relaxed_in": "r²SCAN", "starting_structure": "a calculated one from the Materials Cloud three-dimensional crystals database, as copied in the data set Massive Atomic Diversity", "slab": {"atoms": 66, "thickness_A": 17.4, "surface_cell": {"a": 7.08, "b": 10.91, "gamma": 81.3}}}, "values": {"surface_energy_J_per_m2": 0.42, "ionisation_energy_eV": 5.25, "electron_affinity_eV": 4.18, "ionisation_energy_hse06_eV": 5.62, "electron_affinity_hse06_eV": 3.94, "work_function_eV": 5.14, "gap_at_face_eV": 0.0, "tensile_surface_stress_averaged_over_directions_N_per_m": 0.3, "outer_atoms_move_out_from_slab_middle_A": {"Se": 0.22, "Cu": -1.12}}, "ground_state": {"method": "r²SCAN", "program": "dft", "energy_above_hull_meV_per_atom": 7, "magnetic_order": "none"}, "notes_on_the_results": {"notes": ["Relaxing forms new P–Se bonds of 2.33 Å in place of severed ones.", "It moves Cu atoms by up to 1.6 Å, so the values are of a face that has rearranged, and may no longer end as it was cut.", "The face has states of its own at the Fermi level. Moments or a larger reconstruction could open a gap and lower the energy.", "HSE06 was run on a mesh that is coarse for a slab with no gap, so its band edges are less sure."]}, "run_times": {"this_property": ["The learned potential PET-OMat, first guess at the structure, which DFT may not use (22 atoms): 15 s on 4 vCPUs (AMD EPYC).", "The learned potential PET-OMat, screening and relaxations of candidate slabs, 3 runs (at most 128 atoms): from 2.6 min (1 face) to 11 min (14 faces) on 16 vCPUs (AMD EPYC), summing to 17 min.", "r²SCAN relaxation in a fixed cell, 8 runs (cell with vacuum): from 30 s (44 atoms, 6 k-points, 5 steps) to 2.6 min (66 atoms, 24 k-points, 6 steps) on 16 vCPUs (AMD EPYC), summing to 12 min.", "r²SCAN single point, 12 runs: from 14 s (22 atoms, 32 k-points) to 2.8 min (66 atoms, 48 k-points, cell with vacuum) on 16 vCPUs (AMD EPYC), summing to 13 min.", "r²SCAN single point with band energies, 2 runs: 14 s (22 atoms, 40 k-points, bands at 1 k-point) and 83 s (66 atoms, 8 k-points, bands at 17 k-points, cell with vacuum) on 16 vCPUs (AMD EPYC).", "r²SCAN single point with band energies (22 atoms, 18 k-points, bands at 1 k-point): 14 s on 4 vCPUs (AMD EPYC).", "HSE06 single point with band energies (22 atoms, 40 k-points, bands at 4 k-points): 53 s on 32 vCPUs (AMD EPYC).", "HSE06 single point, 3 runs (44 atoms, cell with vacuum): from 87 s (4 k-points) to 3.1 min (6 k-points) on 16 vCPUs (AMD EPYC), summing to 7.4 min.", "Together these used 14 vCPU-hours.", "These runs were for 3 cuts of its faces together."]}}